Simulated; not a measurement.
{"formula": "Sc3MoRu4", "space_group": "P4/mmm", "property": "electric field gradients and quadrupole couplings", "method": {"name": "r²SCAN", "program": "dft", "known_error": "In our tests on 74 crystals, 83 quadrupole couplings of various elements lay typically 10% from the measured ones, and within 25% four times in five, though small ones can be far off."}, "caution": "Some of these results are doubtful; see the notes after them.", "structure": {"cell": {"a": 3.15, "c": 12.789}, "sites": [["Sc", "1a", 0, 0, 0], ["Sc", "2g", 0, 0, 0.2468], ["Mo", "1b", 0, 0, 0.5], ["Ru", "2h", 0.5, 0.5, 0.1277], ["Ru", "2h", 0.5, 0.5, 0.3847]], "relaxed_in": "r²SCAN", "starting_structure": "a calculated one from the Alexandria database"}, "values": {"sites": null}, "ground_state": {"method": "r²SCAN", "program": "dft", "energy_above_hull_meV_per_atom": 60, "magnetic_order": "none"}, "notes_on_the_results": {"notes": ["The gradients are for atoms at rest. Vzz is the tensor's principal value of largest size, in 10²¹ V/m², and η its asymmetry. C_Q is the size of eQVzz/h, for ⁴⁵Sc, which has spin 7/2 and Q = −220 mb (Stone, IAEA, INDC(NDS)-0833, 2021). A site's number counts its element's sites in the structure's order. None is given as a value, since a gradient at Sc didn't settle.", "The gradient at Sc1 didn't settle, since its Vzz of about +0.11 changes by 0.04 on a coarser mesh of k-points.", "At Sc2, Vzz = +0.29 along c and η = 0, so ⁴⁵Sc has C_Q = 1.56 MHz and its highest NQR line at 0.335 MHz.", "Vzz at other sites: Mo +0.15, Ru1 +1.83, Ru2 −4.46.", "At another element's site that isn't called unsure, a coarser mesh of k-points may change the gradient by up to a quarter, or by 0.04 × 10²¹ V/m² where it is small.", "The remaining notes are on the crystal's structure and ground state.", "The crystal lies 60 meV per atom above another structure of this formula, one built by analogy with a form of CeSc₃Ru₄, in space group R-3m."]}, "run_times": {"this_property": ["r²SCAN single point with electric field gradients (8 atoms, 3,240 k-points): 24 s on 16 vCPUs (Intel Xeon).", "r²SCAN single point with electric field gradients (8 atoms, 1,452 k-points): 33 s on 4 vCPUs (Intel Xeon).", "Together these used 8.6 vCPU-minutes."]}}